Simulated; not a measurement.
{"formula": "NaBaP3O9", "space_group": "P2_12_12_1", "property": "relaxed structure and ground state", "method": {"name": "r²SCAN+rVV10", "program": "dft", "in_general": "The crystal is relaxed with density functional theory in a plane-wave PAW code, using r²SCAN+rVV10, with spin. That is r²SCAN, a meta-GGA functional, with the nonlocal rVV10 term for dispersion forces. DFT starts from a learned potential's guess (PET-MAD or PET-OMat) where that lies near the starting structure, and from the starting structure too where the guess goes far. A few collinear magnetic orders are tried wherever a moment survives, and the relaxation keeps the starting symmetry unless such an order lowers it. All this is at 0 K, for perfectly ordered crystals, without zero-point energy, spin–orbit coupling or a Hubbard U."}, "values": {"volume_Å3_per_atom": 13.71, "density_g_per_cm3": 3.44, "formation_energy_eV_per_atom": -2.664, "cohesive_energy_eV_per_atom": 5.5, "band_gap_eV": 6.33, "least_direct_gap_eV": 6.33, "magnetic_order": "none"}, "structure": {"cell": {"a": 5.698, "b": 11.01, "c": 12.233}, "sites": [["Na", "4a", 0.1039, 0.0236, 0.3652], ["Ba", "4a", 0.0967, 0.3912, 0.4167], ["P", "4a", 0.0927, 0.3015, 0.6858], ["P", "4a", 0.1015, 0.6531, 0.6415], ["P", "4a", 0.118, 0.9143, 0.6288], ["O", "4a", 0.0119, 0.0615, 0.9298], ["O", "4a", 0.0299, 1.0054, 0.5488], ["O", "4a", 0.0881, 0.1817, 0.7607], ["O", "4a", 0.0837, 0.4059, 0.7772], ["O", "4a", 0.1016, 0.7811, 0.5768], ["O", "4a", 0.1224, 0.8052, 0.8845], ["O", "4a", 0.1513, 0.0646, 0.182], ["O", "4a", 0.1658, 0.371, 0.1919], ["O", "4a", 0.1792, 0.6908, 0.1269]], "relaxed_in": "r²SCAN+rVV10", "starting_structure": "a measured one from the Crystallography Open Database", "before_relaxation": {"space_group": "P2_12_12_1", "cell": {"a": 5.785, "b": 11.055, "c": 12.278}, "sites": [["Na", "4a", 0.1016, 0.0236, 0.3643], ["Ba", "4a", 0.0985, 0.392, 0.4193], ["P", "4a", 0.0905, 0.2992, 0.6863], ["P", "4a", 0.1043, 0.6526, 0.6424], ["P", "4a", 0.1152, 0.9134, 0.629], ["O", "4a", 0.0069, 0.0623, 0.9303], ["O", "4a", 0.0216, 0.9992, 0.5478], ["O", "4a", 0.0799, 0.1804, 0.7622], ["O", "4a", 0.085, 0.4043, 0.7769], ["O", "4a", 0.1114, 0.7794, 0.5791], ["O", "4a", 0.1168, 0.8027, 0.8846], ["O", "4a", 0.1548, 0.0595, 0.1807], ["O", "4a", 0.1622, 0.3703, 0.1937], ["O", "4a", 0.18, 0.6929, 0.1306]]}}, "measured": ["Measured at an unlisted temperature: a = 5.785 Å, b = 11.055 Å and c = 12.278 Å (Martin and Mitschler, Acta Crystallographica B 28, 2348, 1972; COD 2107409). The relaxed volume is 2.3% smaller. In the measured cell, the relaxed fractional coordinates put every atom within 0.09 Å of its measured place."], "notes_on_the_results": {"notes": ["Relaxed NaBaP₃O₉: space group P2_12_12_1, 56 atoms in the primitive cell, 13.71 Å³ per atom, 3.44 g/cm³", "Neighbours: Na has 6 O at 2.29 to 2.51 Å [NaO₆ octahedron, angles 73 to 113°; 1 more O at 3.13 Å]. Ba has 8 O at 2.67 to 3.01 Å [1 more O at 3.35 Å]. P1, P2 and P3 have 4 O at 1.48 to 1.64 Å. O1, O2, O7 and O8 have 1 P at 1.48 to 1.49 Å, 1 Na at 2.29 to 2.51 Å and 1 Ba at 2.67 to 2.79 Å. O3, O4 and O5 have 2 P at 1.60 to 1.64 Å (124 to 127° apart). O6 and O9 have 1 P at 1.49 to 1.50 Å, 1 Na at 2.45 to 2.46 Å and 2 Ba at 2.72 to 3.01 Å. The shortest Na–Ba distance is 3.91 Å.", "Formation energy: −2.664 eV per atom, from bcc Na (space group Im-3m), bcc Ba (space group Im-3m), black P (space group Cmce; measured enthalpies usually start from red P or else from white P, which lies higher) and O₂ molecules.", "Magnetism: no moments survive from a start with parallel spins.", "Band gap (r²SCAN+rVV10): 6.33 eV, direct, at Γ. The valence bands are as high at the zone-boundary point k = (0.5, 0, 0.5), to within 0.01 eV. Here k is in the reciprocal axes of the conventional cell."]}, "run_times": {"this_calculation": ["The learned potential PET-MAD, first guess at the structure, which DFT may not use (56 atoms): 19 s on 4 vCPUs (AMD EPYC).", "r²SCAN+rVV10 single point, 2 runs (56 atoms): 26 s (12 k-points, spin-polarised) and 2.8 min (60 k-points) on 16 vCPUs (AMD EPYC).", "r²SCAN+rVV10 relaxation (56 atoms, 12 k-points, 7 steps): 61 s on 16 vCPUs (Intel Xeon).", "r²SCAN+rVV10 single point with band energies, 2 runs (56 atoms, 12 k-points): 23 s (bands at 17 k-points) and 60 s (bands at 51 k-points) on 16 vCPUs (AMD EPYC).", "Together these used 91 vCPU-minutes."]}}